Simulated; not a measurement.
{"formula": "Ca2Mn2N3", "space_group": "C2/m", "property": "optical response and colour of a metal", "method": {"name": "r²SCAN", "program": "dft", "known_error": "In our tests on 21 metals, its reflectance near 633 nm missed the measured one by 4 percentage points in the median, but by 19 to 28 in copper, TiN and AuAl₂, and in an earlier test by 38 in VN."}, "notes": ["The spectrum is that of independent particles, without local fields or spin–orbit coupling. The free electrons' damping isn't calculated, but taken as 0.1 eV. The transitions between bands are smeared by 0.1 eV, and their lifetimes, which would smooth peaks and dips, are left out.", "A reflectance is a flat surface's at normal incidence, and the colour is that of its mirror reflection in daylight. They and ε are means over polarisations. The film is free-standing and has that mean ε, and the sunlight is AM1.5G. The sphere is far smaller than the wavelength, and a value for a range is a mean over photon energy. The dip is the lowest clear local minimum from 390 to 750 nm, and its place is only rough.", "The lowest plasmon is taken as the first energy at which ε₁ rises through zero with an ε₂ under 2, or under 5 if that zero is sharp. The strongest peak of energy loss can lie far higher.", "The remaining notes are on the crystal's structure and ground state.", "r²SCAN can give a metal moments that are too large, or that the real one lacks, and can choose the wrong order."], "caution": "Some of these results are doubtful; see the notes after them.", "structure": {"cell": {"a": 10.729, "b": 3.254, "c": 5.572, "beta": 106.84}, "sites": [["Ca", "4i", 0.3859, 0, 0.6851], ["Mn", "4i", 0.1511, 0, 0.8863], ["N", "2a", 0, 0, 0], ["N", "4i", 0.2837, 0, 0.2407]], "relaxed_in": "r²SCAN", "starting_structure": "a calculated one, made by putting other elements into a structure from the Materials Project or the Crystallography Open Database and relaxing it with the learned potential PET-OMat"}, "values": {"unscreened_plasma_energy_of_free_electrons_eV": 1.87, "least_unscreened_plasma_energy_over_polarisations_eV": 0.3, "polarisation_of_plasmon_and_onset": "in the direction in which the crystal conducts best", "lowest_plasmon_eV": 1.68, "interband_onset_eV": 0.6, "width_of_clear_window_above_plasmon_eV": 0.0, "reflectance_percent": {"450 nm": 34, "550 nm": 36, "633 nm": 40, "650 nm": 40}, "permittivity_at_633_nm": {"ε1": 6.8, "ε2": 14}, "dip_in_reflectance": {"wavelength_nm": 720, "reflectance_percent": 36}, "interband_ε2": {"0.5 eV": 0.01, "0.75 eV": 8.2, "1 eV": 17, "1.25 eV": 3.9, "1.5 eV": 5.0, "2 eV": 13, "3 eV": 9.1, "5 eV": 4.4}, "colour_CIELAB": {"L*": 67, "a*": 1, "b*": 2, "C*": 3}, "sunlight_absorbed_by_an_opaque_piece_percent": 60, "daylight_through_a_10_nm_film_percent": 41, "width_of_hyperbolic_range_eV": 0.4, "absorption_of_a_small_sphere_in_water_um2_per_um3": {"400 to 700 nm": 17, "700 to 1350 nm": 7.0}, "mean_interband_ε2_from_800_to_2500_nm": 7.7}, "ground_state": {"method": "r²SCAN", "program": "dft", "energy_above_hull_meV_per_atom": 10, "magnetic_order": "antiferromagnetic"}, "notes_on_the_results": {"notes": ["The free electrons' plasma energy is 1.87 eV (3.2 along b, 0.6 at 53° from c and 0.3 at 36° from a). The plasmon is given for light polarised in the direction in which the crystal conducts best. That polarisation's ε₁ first rises through zero at 0.58 eV, but with an ε₂ of 5.6 that is too damped to count as a plasmon. The lowest zero that is sharp, or has little loss, is the plasmon at 1.68 eV.", "Up to 8 eV, the mean ε₂ of the transitions between bands has local peaks of 17 at 1.0 eV, 14 at 2.0 eV, 5.8 at 5.7 eV and 5.4 at 7.0 eV. For light polarised in the direction in which the crystal conducts best, the ε₂ of the transitions between bands first reaches 1 at 0.60 eV. It is over 1 at the plasmon, so no clear window, in which it would stay under 1, opens there.", "At 633 nm, by axis, ε is 0.76 + 5.4i along b, 7.2 + 17i at 8° from c and 13 + 19i nearly perpendicular to the bc plane. Depending on the polarisation, the reflectance runs from 29 to 56%, a contrast of 26 points by the unrounded values.", "Between 0.5 and 5 eV, a small sphere of it in water absorbs with its most prominent peak at 1.56 eV, where its cross-section for each volume is 18 μm² per μm³ and ε is −2.8 + 3.3i for the polarisation that absorbs most. By 5 eV that cross-section has risen further, to 44. The sphere's plasmon needs ε₁ near −3.5 and a small ε₂.", "From 1.13 eV to 1.53 eV the crystal is hyperbolic: ε₁ is negative for one polarisation and positive for another, and in both larger in size than ε₂. The loss matters least at 1.28 eV, where ε is −14 + 5.3i along b and 13 + 2.1i at 13° from c. Its lower end is set by the negative ε₁, and just beyond it ε is −25 + 26i along b. Its upper end is set by the negative ε₁, and just beyond it ε is −3.3 + 3.4i along b. The next widest such range is from 0.30 to 0.54 eV.", "These are the figures of the magnetic order that is given, and can change much with that order. The plasma energy and colour can be far off if the moments are false. Its free electrons move almost only along one direction. Such a metal often opens a gap by a Peierls distortion, which needs a larger cell or less symmetry than the relaxation allows.", "The remaining notes are on the crystal's structure and ground state.", "Without a U, r²SCAN may turn an insulating nitride with moments into a metal: in our tests HSE06 opened a gap of over 0.3 eV in 12 of 40 such metals."]}, "run_times": {"this_property": ["r²SCAN single point with independent-particle optics (7 atoms, 972 k-points, 83 bands, k·p interpolation between the k-points, spin-polarised): 50 s on 16 vCPUs (AMD EPYC)."]}}